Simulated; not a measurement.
{"formula": "Ag2ZrSn", "space_group": "P4/mmm", "property": "Bader charges", "method": {"name": "r²SCAN, with Bader's analysis of the density", "program": "our DFT code", "known_error": "In our tests on over 100 crystals, our DFT code's and VASP's mean charges of an element differed by 0.01 e in the median, and by about 0.3 e at most, in perchlorates, where our DFT code's match a calculation with all the electrons."}, "notes": ["A Bader charge is not an oxidation state: in a salt it's usually smaller, and in an alloy it also counts how the atoms share the space.", "Our own script averages the atoms' charges, and gives any maximum of the density on a bond between two like atoms of a non-metal or metalloid to those atoms.", "Electrons between the atoms, as in an electride, count as an atom's unless the density has a maximum there.", "The values leave out spin–orbit coupling."], "structure": {"cell": {"a": 4.147, "c": 4.659}, "sites": [["Ag", "2e", 0, 0.5, 0.5], ["Zr", "1a", 0, 0, 0], ["Sn", "1c", 0.5, 0.5, 0]], "relaxed_in": "r²SCAN", "starting_structure": "a calculated one from the Alexandria database"}, "values": {"mean_charges_e": {"Ag": -0.43, "Zr": 1.42, "Sn": -0.55}, "mean_basin_volumes_Å3": {"Ag": 20.2, "Zr": 15.7, "Sn": 24.0}}, "ground_state": {"method": "r²SCAN", "program": "our DFT code", "energy_above_hull_meV_per_atom": 98, "magnetic_order": "none"}, "run_times": {"this_property": ["Our DFT code, r²SCAN single point with Bader charges (4 atoms, 2,592 k-points): 21 s on 4 vCPUs (AMD EPYC)."]}}